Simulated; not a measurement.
{"formula": "LiMgPO4", "space_group": "Pnma", "property": "relaxed structure and ground state", "method": {"name": "PBE0", "program": "dft", "in_general": "The crystal is relaxed with density functional theory in a plane-wave PAW code, using PBE0, a hybrid functional with a quarter of exact exchange, with spin. DFT starts from a learned potential's guess (PET-MAD or PET-OMat) where that lies near the starting structure, and from the starting structure too where the guess goes far. A few collinear magnetic orders are tried wherever a moment survives, and the relaxation keeps the starting symmetry unless such an order lowers it. All this is at 0 K, for perfectly ordered crystals, without zero-point energy, spin–orbit coupling, a Hubbard U or long-range dispersion forces. Here r²SCAN relaxes each crystal first and searches its magnetic orders. PBE0 then relaxes it again on a coarser k-mesh, and its energy is corrected to the usual mesh by the change that r²SCAN shows between the two. In HSE06, where we tested it, that leaves an error of about 2 meV per atom in an insulator, and up to 20 in a metal. Where both functionals give a crystal no moments and a gap of over 0.15 eV, and r²SCAN shows that the coarser mesh displaces its structure, that is corrected in the same way."}, "values": {"volume_Å3_per_atom": 10.0, "density_g_per_cm3": 2.99, "formation_energy_eV_per_atom": -2.673, "band_gap_eV": 8.34, "least_direct_gap_eV": 8.34, "magnetic_order": "none"}, "structure": {"cell": {"a": 10.142, "b": 5.901, "c": 4.68}, "sites": [["Li", "4a", 0, 0, 0], ["Mg", "4c", 0.2222, 0.25, 0.4824], ["P", "4c", 0.4054, 0.25, 0.9169], ["O", "4c", 0.0469, 0.25, 0.6997], ["O", "4c", 0.3989, 0.25, 0.2416], ["O", "8d", 0.1657, 0.544, 0.2802]], "relaxed_in": "PBE0", "starting_structure": "a measured one from the Crystallography Open Database", "before_relaxation": {"space_group": "Pnma", "cell": {"a": 10.147, "b": 5.909, "c": 4.692}, "sites": [["Li", "4a", 0, 0, 0], ["Mg", "4c", 0.2217, 0.25, 0.482], ["P", "4c", 0.4048, 0.25, 0.9169], ["O", "4c", 0.0463, 0.25, 0.6986], ["O", "4c", 0.3983, 0.25, 0.241], ["O", "8d", 0.1664, 0.5442, 0.2804]]}}, "measured": ["Measured at an unlisted temperature: a = 10.147 Å, b = 5.909 Å and c = 4.692 Å (Journal of Crystallographic and Spectroscopic Research 12, 99, 1982; COD 1530053). The relaxed volume is 0.4% smaller. In the measured cell, the relaxed fractional coordinates put every atom within 0.01 Å of its measured place."], "notes_on_the_results": {"notes": ["Relaxed LiMgPO₄: space group Pnma, 28 atoms in the primitive cell, 10.00 Å³ per atom, 2.99 g/cm³", "Neighbours: Li has 6 O (2 at 2.09, 2 at 2.15 and 2 at 2.17 Å) [LiO₆ octahedron, angles 71 to 109°]. Mg has 6 O at 2.05 to 2.17 Å [MgO₆ octahedron, angles 68 to 115°]. P has 4 O (1 at 1.52, 1 at 1.54 and 2 at 1.55 Å). O1 has 1 P at 1.54 Å, 1 Mg at 2.05 Å and 2 Li at 2.09 Å. O2 has 1 P at 1.52 Å, 1 Mg at 2.12 Å and 2 Li at 2.17 Å. O3 has 1 P at 1.55 Å, 2 Mg at 2.06 and 2.17 Å and 1 Li at 2.15 Å. The shortest Li–Li distance is 2.95 Å, Li–Mg 3.18 Å and Mg–Mg 3.81 Å.", "Formation energy: −2.673 eV per atom, from bcc Li (space group Im-3m), hcp Mg (space group P6_3/mmc), black P (space group Cmce; measured enthalpies start from red P or else from white P, which lies higher) and O₂ molecules.", "Magnetism: no moments.", "r²SCAN had relaxed the crystal to 9.96 Å³ per atom.", "Band gap (PBE0): 8.34 eV, direct, at Γ. On this structure r²SCAN's gap is 6.47 eV, and direct."]}, "run_times": {"this_calculation": ["The learned potential PET-MAD, first guess at the structure, which DFT may not use (28 atoms): 13 s on 4 vCPUs (AMD EPYC).", "r²SCAN single point, 2 runs (28 atoms): 5 s (18 k-points) and 53 s (36 k-points, spin-polarised) on 4 vCPUs.", "r²SCAN single point, 2 runs (28 atoms, 144 k-points): 9 to 15 s each on 16 vCPUs.", "r²SCAN relaxation (28 atoms, 36 k-points, 5 steps): 7 s on 16 vCPUs (AMD EPYC).", "PBE0 relaxation (28 atoms, 18 k-points, 5 steps): 58 s on 16 vCPUs (Intel Xeon).", "r²SCAN single point with band energies (28 atoms, 36 k-points, bands at 72 k-points): 7 s on 16 vCPUs (AMD EPYC).", "r²SCAN single point with band energies (28 atoms, 36 k-points, bands at 4 k-points): 6 s on 4 vCPUs (AMD EPYC).", "PBE0 single point (28 atoms, 16 k-points): 11 s on 16 vCPUs (Intel Xeon).", "Together these used 34 vCPU-minutes."]}}